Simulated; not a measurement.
{"formula": "V6Rh5Ir", "space_group": "C2/m", "property": "Mössbauer parameters", "of": {"nucleus": "193Ir"}, "method": {"name": "r²SCAN", "program": "dft", "known_error": "These runs use the DFT code's usual PAW data, as the ground state did."}, "notes": ["The hyperfine field rests on the calculated magnetic order, leaves out its orbital and dipolar parts, which can be as large, and isn't given as a value. It has hardly been tested at this nucleus, and may be several times off.", "Spin–orbit coupling is left out, which can move the gradients at and beside Ir. In our tests it moved some heavy elements' by next to nothing, and Bi's in Bi₂Se₃ by over half.", "The gradients are those of the magnetic state, whose order, uneven filling of the orbitals or slight distortion can give a site a gradient or an asymmetry that the structure's symmetry forbids.", "Where the asymmetry is near 1, the signs and Vzz's axis say little.", "The remaining notes are on the crystal's structure and ground state.", "r²SCAN can give a metal moments that are too large, or that the real one lacks, and can choose the wrong order."], "caution": "The crystal's structure or ground state is in some doubt; see the notes after the results.", "structure": {"cell": {"a": 13.508, "b": 3.979, "c": 7.103, "beta": 121.43}, "sites": [["V", "4i", 0.1505, 0, 0.9013], ["V", "4i", 0.1792, 0, 0.4304], ["V", "4i", 0.4726, 0, 0.7218], ["Rh", "2a", 0, 0, 0], ["Rh", "4i", 0.3329, 0, 0.3015], ["Rh", "4i", 0.3338, 0, 0.8654], ["Ir", "2c", 0, 0, 0.5]], "relaxed_in": "r²SCAN", "starting_structure": "a calculated one from the Alexandria database"}, "values": {"sites": {"Ir": {"isomer_shift_mm_per_s": 1.68, "quadrupole_splitting_mm_per_s": 1.11, "Vzz_1e21_V_per_m2": 6.34, "asymmetry": 0.94, "Vzz_axis": "towards a neighbouring V", "contact_hyperfine_field_T": null}}}, "ground_state": {"method": "r²SCAN", "program": "dft", "energy_above_hull_meV_per_atom": 26, "magnetic_order": "ferrimagnetic", "kind_of_order_is_decided_in_this_method": false}, "notes_on_the_results": {"notes": ["The parameters are for atoms at rest. Velocities are for the γ ray of 73 keV. The splitting has the sign of eQVzz, for the ground level's tabulated quadrupole moment Q of +751 mb (Stone, IAEA, INDC(NDS)-0833, 2021).", "At Ir the calculation gives a contact hyperfine field of −24.2 T, counted as positive along the crystal's net spin moment.", "By Löwdin's projections in the DFT code, Ir's d orbitals hold 7.94 electrons, and dxy + dx²−y² − (dxz + dyz)/2 − dz² is +0.08, with z along the axis of Vzz. These counts move charge from anions to cations, so they compare only between sites with like neighbours, and to about 0.03 electron. A positive imbalance makes Vzz more positive, but uneven p orbitals, which aren't counted, often outweigh it.", "The isomer shift is against Ir metal, from the density at the nucleus by a straight line that is fitted to the measured shifts of 7 sites. So few sites make the known error itself unsure, and five of them are complex ions, which we calculated in salts of our own choice.", "The remaining notes are on the crystal's structure and ground state.", "The crystal's relaxation began in space group Immm with 12 atoms in the primitive cell, and didn't keep that symmetry.", "The magnetic order is undecided, since the lowest states are too close to rank with confidence.", "Against the structure on which the magnetic orders were first compared, the lowest one's relaxation strains the crystal by up to 2.7% and shifts atoms by up to 0.32 Å."]}, "run_times": {"this_property": ["r²SCAN single point with electric field gradients (12 atoms, 1,152 k-points, spin-polarised): 3.8 min on 16 vCPUs (Intel Xeon).", "r²SCAN single point with electric field gradients on a coarser k-mesh as a check (12 atoms, 540 k-points, spin-polarised): 1.8 min on 16 vCPUs (Intel Xeon).", "r²SCAN single point (12 atoms, 640 k-points, spin-polarised): 2.2 min on 16 vCPUs (AMD EPYC).", "Together these used 2.1 vCPU-hours."]}}